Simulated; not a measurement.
{"formula": "CoS", "space_group": "P4/nmm", "property": "Bader charges", "method": {"name": "r²SCAN+rVV10, with Bader's analysis of the density", "program": "our DFT code", "known_error": "In our tests on over 100 crystals, our DFT code's and VASP's mean charges of an element differed by 0.01 e in the median, and by about 0.3 e at most, in perchlorates, where our DFT code's match a calculation with all the electrons."}, "notes": ["A Bader charge is not an oxidation state: in a salt it's usually smaller, and in an alloy it also counts how the atoms share the space.", "Our own script averages the atoms' charges, and gives any maximum of the density on a bond between two like atoms of a non-metal or metalloid to those atoms.", "Electrons between the atoms, as in an electride, count as an atom's unless the density has a maximum there.", "The remaining notes are on the crystal's structure and ground state.", "Without a U, r²SCAN+rVV10 can turn an insulating sulfide or selenide with moments into a metal, as r²SCAN did GaV₄S₈ in our tests, though most such metals had no gap in HSE06 either.", "r²SCAN+rVV10 can give a metal moments that are too large, or that the real one lacks, and can choose the wrong order."], "caution": "The crystal's structure or ground state is in some doubt; see the notes after the results.", "values": {"mean_charges_e": {"Co": 0.55, "S": -0.55}, "mean_basin_volumes_Å3": {"Co": 10.8, "S": 20.6}}, "structure": {"origin_choice": 2, "cell": {"a": 3.606, "c": 4.82}, "sites": [["Co", "2a", 0.75, 0.25, 0], ["S", "2c", 0.25, 0.25, 0.2455]], "relaxed_in": "r²SCAN+rVV10", "starting_structure": "a calculated one from the Alexandria database"}, "ground_state": {"method": "r²SCAN+rVV10", "program": "our DFT code", "energy_above_hull_meV_per_atom": 134, "magnetic_order": "antiferromagnetic", "kind_of_order_is_decided_in_this_method": false}, "notes_on_the_results": {"notes": ["The remaining notes are on the crystal's structure and ground state.", "The crystal's relaxation began in space group P2_1/m with 4 atoms in the primitive cell, and ended within 0.03 Å of the higher symmetry of space group P4/nmm.", "The crystal lies 134 meV per atom above another structure of this formula, one from our own calculations in space group F-43m.", "The magnetic order is undecided, since the lowest states are too close to rank with confidence."]}, "run_times": {"this_property": ["Our DFT code, r²SCAN+rVV10 single point with Bader charges (8 atoms, 1,960 k-points, spin-polarised): 25 s on 16 vCPUs (AMD EPYC)."]}}